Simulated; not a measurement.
{"series": "Wurtzites with 2 Mg on cation sites and 2 Zr on cation sites, in a cell of 48 formula units, stress-free", "what_changes": "the host", "about": "These values are gathered from the members' own records, and the series may have further members that aren't given here. A pair of members is compared in the methods that have both. The methods disagree on it if two put it in opposite orders, each by more than any stated margin, and it's otherwise too close to tell if one is within that margin. Signs are counted likewise. A percentage is null where the mean size is within the margin. Agreement between methods doesn't show that they're right.", "quantities": [{"quantity": "the rock salt phase's energy over the wurtzite phase's, in meV per formula unit", "methods_and_checks": ["DFT, from structures that the learned potential PET-MAD proposed. Each semilocal functional has its own relaxations, and any other method is a single point on those of r²SCAN+rVV10. Rock salt's cations are always quasi-random. The nearest checks against measurements follow, for r²SCAN+rVV10. The dopant's share past which rock salt is lower than wurtzite, against where it first appears in films: 33% off on 4 values (mark 25%). This missed our marks. It's 49% against 35 to 40% in AlScN, 37% against 58% in ZnMgO, and 19% against 30% in AlCrN."], "members": [{"member": "AlN", "r²SCAN+rVV10": 272.5, "r²SCAN": 314.3, "PBEsol": 181.5, "LDA": 167.0, "HSE06": 263.5}, {"member": "GaN", "r²SCAN+rVV10": 758.1, "r²SCAN": 813.2, "PBEsol": 725.7, "LDA": 739.5, "HSE06": 819.8}, {"member": "Al0.75Sc0.25N", "r²SCAN+rVV10": 125.4, "r²SCAN": 170.3, "PBEsol": 47.8, "LDA": 26.5, "HSE06": 129.5}], "agreement": {"margin": 2.0, "all methods": {"on_each_member's_sign": {"agree": 3, "disagree": 0}, "on_each_pair's_order": {"agree": 3, "disagree": 0}}, "r²SCAN against r²SCAN+rVV10": {"on_each_member's_sign": {"agree": 3, "disagree": 0}, "on_each_pair's_order": {"agree": 3, "disagree": 0}, "mean_difference": 47.3, "mean_absolute_difference_as_percent_of_the_mean_size": 12.3, "mean_absolute_difference_in_changes_between_members_as_percent_of_their_mean_size": 2.1}, "PBEsol against r²SCAN+rVV10": {"on_each_member's_sign": {"agree": 3, "disagree": 0}, "on_each_pair's_order": {"agree": 3, "disagree": 0}, "mean_difference": -67.0, "mean_absolute_difference_as_percent_of_the_mean_size": 17.4, "mean_absolute_difference_in_changes_between_members_as_percent_of_their_mean_size": 9.3}, "LDA against r²SCAN+rVV10": {"on_each_member's_sign": {"agree": 3, "disagree": 0}, "on_each_pair's_order": {"agree": 3, "disagree": 0}, "mean_difference": -74.3, "mean_absolute_difference_as_percent_of_the_mean_size": 19.3, "mean_absolute_difference_in_changes_between_members_as_percent_of_their_mean_size": 13.7}, "HSE06 against r²SCAN+rVV10": {"on_each_member's_sign": {"agree": 3, "disagree": 0}, "on_each_pair's_order": {"agree": 3, "disagree": 0}, "mean_difference": 18.9, "mean_absolute_difference_as_percent_of_the_mean_size": 6.5, "mean_absolute_difference_in_changes_between_members_as_percent_of_their_mean_size": 11.2}}}, {"quantity": "the wurtzite phase's gap, in eV", "methods_and_checks": ["DFT, from structures that the learned potential PET-MAD proposed. Each semilocal functional has its own relaxations, and any other method is a single point on those of r²SCAN+rVV10. The gap counts a defect's level. The nearest checks against measurements follow. The HSE06 gap, against AlScN, AlBN, AlYN and ZnMgO films: 12% off on 13 values (mark 10%); the changes are 39% off; 7 of 8 go the right way. This missed our marks."], "members": [{"member": "AlN", "r²SCAN+rVV10": 4.15, "r²SCAN": 4.17, "PBEsol": 3.63, "LDA": 3.63, "HSE06": 5.0}, {"member": "GaN", "r²SCAN+rVV10": 2.39, "r²SCAN": 2.38, "PBEsol": 1.91, "LDA": 2.13, "HSE06": 3.26}, {"member": "Al0.75Sc0.25N", "r²SCAN+rVV10": 3.35, "r²SCAN": 3.37, "PBEsol": 2.94, "LDA": 2.92, "HSE06": 4.17}], "agreement": {"margin": 0.03, "all methods": {"on_each_member's_sign": {"agree": 3, "disagree": 0}, "on_each_pair's_order": {"agree": 3, "disagree": 0}}, "r²SCAN against r²SCAN+rVV10": {"on_each_member's_sign": {"agree": 3, "disagree": 0}, "on_each_pair's_order": {"agree": 3, "disagree": 0}, "mean_difference": 0.01, "mean_absolute_difference_as_percent_of_the_mean_size": 0.5, "mean_absolute_difference_in_changes_between_members_as_percent_of_their_mean_size": 1.7}, "PBEsol against r²SCAN+rVV10": {"on_each_member's_sign": {"agree": 3, "disagree": 0}, "on_each_pair's_order": {"agree": 3, "disagree": 0}, "mean_difference": -0.47, "mean_absolute_difference_as_percent_of_the_mean_size": 14.3, "mean_absolute_difference_in_changes_between_members_as_percent_of_their_mean_size": 6.3}, "LDA against r²SCAN+rVV10": {"on_each_member's_sign": {"agree": 3, "disagree": 0}, "on_each_pair's_order": {"agree": 3, "disagree": 0}, "mean_difference": -0.403, "mean_absolute_difference_as_percent_of_the_mean_size": 12.2, "mean_absolute_difference_in_changes_between_members_as_percent_of_their_mean_size": 14.8}, "HSE06 against r²SCAN+rVV10": {"on_each_member's_sign": {"agree": 3, "disagree": 0}, "on_each_pair's_order": {"agree": 3, "disagree": 0}, "mean_difference": 0.847, "mean_absolute_difference_as_percent_of_the_mean_size": 25.7, "mean_absolute_difference_in_changes_between_members_as_percent_of_their_mean_size": 2.8}}}, {"quantity": "the barrier to uniform reversal by the layered hexagonal structure, in meV per formula unit", "methods_and_checks": ["DFT, from structures that the learned potential PET-MAD proposed. Each semilocal functional has its own relaxations, and any other method is a single point on those of r²SCAN+rVV10. A barrier is its top over the starting state, so it leaves out the larger climb from any lower structure on the way. Barriers have no measured values. The nearest checks against measurements follow, for r²SCAN+rVV10. The steepest slope of a uniform reversal's energy against its polarisation, in stress-free cells, against alloy films' coercive fields: 4.0 times as large on 9 values (mark 50%). This missed our marks. In clamped AlScN it's 6 times. Films switch by nuclei and moving walls. That slope's relative changes, against those of coercive fields: the changes are 39% off; 12 of 14 go the right way. This met our marks."], "members": [{"member": "AlN", "r²SCAN+rVV10": 189.7, "r²SCAN": 198.3, "PBEsol": 158.0, "LDA": 156.4, "HSE06": 186.3}, {"member": "GaN", "r²SCAN+rVV10": 414.7, "r²SCAN": 421.2, "PBEsol": 393.5, "LDA": 408.3, "HSE06": 415.7}, {"member": "Al0.75Sc0.25N", "r²SCAN+rVV10": 89.3, "r²SCAN": 98.2, "PBEsol": 60.2, "LDA": 54.6, "HSE06": 86.4}], "agreement": {"margin": 2.0, "all methods": {"on_each_member's_sign": {"agree": 3, "disagree": 0}, "on_each_pair's_order": {"agree": 3, "disagree": 0}}, "r²SCAN against r²SCAN+rVV10": {"on_each_member's_sign": {"agree": 3, "disagree": 0}, "on_each_pair's_order": {"agree": 3, "disagree": 0}, "mean_difference": 8.0, "mean_absolute_difference_as_percent_of_the_mean_size": 3.5, "mean_absolute_difference_in_changes_between_members_as_percent_of_their_mean_size": 0.7}, "PBEsol against r²SCAN+rVV10": {"on_each_member's_sign": {"agree": 3, "disagree": 0}, "on_each_pair's_order": {"agree": 3, "disagree": 0}, "mean_difference": -27.3, "mean_absolute_difference_as_percent_of_the_mean_size": 11.8, "mean_absolute_difference_in_changes_between_members_as_percent_of_their_mean_size": 3.2}, "LDA against r²SCAN+rVV10": {"on_each_member's_sign": {"agree": 3, "disagree": 0}, "on_each_pair's_order": {"agree": 3, "disagree": 0}, "mean_difference": -24.8, "mean_absolute_difference_as_percent_of_the_mean_size": 10.7, "mean_absolute_difference_in_changes_between_members_as_percent_of_their_mean_size": 8.7}, "HSE06 against r²SCAN+rVV10": {"on_each_member's_sign": {"agree": 3, "disagree": 0}, "on_each_pair's_order": {"agree": 3, "disagree": 0}, "mean_difference": -1.77, "mean_absolute_difference_as_percent_of_the_mean_size": 1.1, "mean_absolute_difference_in_changes_between_members_as_percent_of_their_mean_size": 1.4}}}, {"quantity": "the barrier on the lowest free path found, in meV per formula unit", "methods_and_checks": ["DFT, from structures that the learned potential PET-MAD proposed. Each semilocal functional has its own relaxations, and any other method is a single point on those of r²SCAN+rVV10. A barrier is its top over the starting state, so it leaves out the larger climb from any lower structure on the way. On a free path the rows of atoms needn't reverse in step, so its barrier depends on the cell's size. The main method is r²SCAN+rVV10. The other methods have only the saddle that is highest in the main one. Barriers have no measured values. The nearest checks against measurements follow, for r²SCAN+rVV10. The steepest slope of a uniform reversal's energy against its polarisation, in stress-free cells, against alloy films' coercive fields: 4.0 times as large on 9 values (mark 50%). This missed our marks. In clamped AlScN it's 6 times. Films switch by nuclei and moving walls. That slope's relative changes, against those of coercive fields: the changes are 39% off; 12 of 14 go the right way. This met our marks."], "members": [{"member": "AlN", "r²SCAN+rVV10": 85.9, "r²SCAN": 82.2, "PBEsol": 84.2, "LDA": 87.5, "HSE06": 83.0}, {"member": "GaN", "r²SCAN+rVV10": 114.1, "r²SCAN": 107.9, "PBEsol": 107.0, "LDA": 114.4, "HSE06": 104.4}, {"member": "Al0.75Sc0.25N", "note": "Its own record lists a doubt. In LDA no saddle was found near the free path's top, so it has no value there.", "r²SCAN+rVV10": 67.6, "r²SCAN": 65.4, "PBEsol": 61.7, "HSE06": 63.8}], "agreement": {"margin": 2.0, "all methods": {"on_each_member's_sign": {"agree": 3, "disagree": 0}, "on_each_pair's_order": {"agree": 3, "disagree": 0}}, "r²SCAN against r²SCAN+rVV10": {"on_each_member's_sign": {"agree": 3, "disagree": 0}, "on_each_pair's_order": {"agree": 3, "disagree": 0}, "mean_difference": -4.03, "mean_absolute_difference_as_percent_of_the_mean_size": 4.5, "mean_absolute_difference_in_changes_between_members_as_percent_of_their_mean_size": 8.6}, "PBEsol against r²SCAN+rVV10": {"on_each_member's_sign": {"agree": 3, "disagree": 0}, "on_each_pair's_order": {"agree": 3, "disagree": 0}, "mean_difference": -4.9, "mean_absolute_difference_as_percent_of_the_mean_size": 5.5, "mean_absolute_difference_in_changes_between_members_as_percent_of_their_mean_size": 11.6}, "HSE06 against r²SCAN+rVV10": {"on_each_member's_sign": {"agree": 3, "disagree": 0}, "on_each_pair's_order": {"agree": 3, "disagree": 0}, "mean_difference": -5.47, "mean_absolute_difference_as_percent_of_the_mean_size": 6.1, "mean_absolute_difference_in_changes_between_members_as_percent_of_their_mean_size": 14.6}, "LDA against r²SCAN+rVV10": {"on_each_member's_sign": {"agree": 2, "disagree": 0}, "on_each_pair's_order": {"agree": 1, "disagree": 0}, "mean_difference": 0.95, "mean_absolute_difference_as_percent_of_the_mean_size": 1.0, "mean_absolute_difference_in_changes_between_members_as_percent_of_their_mean_size": 4.6}}}, {"quantity": "the polarisation that reverses by the layered hexagonal structure, in μC/cm²", "methods_and_checks": ["DFT, from structures that the learned potential PET-MAD proposed. Each semilocal functional has its own relaxations, and any other method is a single point on those of r²SCAN+rVV10. The nearest checks against measurements follow, for r²SCAN+rVV10. The polarisation, against the remanent one of AlScN, AlBN, AlYN, AlGdN, GaScN and ZnMgO films: 7% off on 15 values (mark 10%); the changes are 37% off; 6 of 6 go the right way. This met our marks."], "members": [{"member": "AlN", "r²SCAN+rVV10": 130.1, "r²SCAN": 129.9, "PBEsol": 128.9, "LDA": 130.8}, {"member": "GaN", "r²SCAN+rVV10": 130.8, "r²SCAN": 130.2, "PBEsol": 130.5, "LDA": 133.1}, {"member": "Al0.75Sc0.25N", "r²SCAN+rVV10": 111.3, "r²SCAN": 112.0, "PBEsol": 109.4, "LDA": 109.8}], "agreement": {"margin": 0.3, "all methods": {"on_each_member's_sign": {"agree": 3, "disagree": 0}, "on_each_pair's_order": {"agree": 2, "disagree": 0, "too_close_to_tell": 1}}, "r²SCAN against r²SCAN+rVV10": {"on_each_member's_sign": {"agree": 3, "disagree": 0}, "on_each_pair's_order": {"agree": 2, "disagree": 0, "too_close_to_tell": 1}, "mean_difference": -0.0333, "mean_absolute_difference_as_percent_of_the_mean_size": 0.4, "mean_absolute_difference_in_changes_between_members_as_percent_of_their_mean_size": 6.7}, "PBEsol against r²SCAN+rVV10": {"on_each_member's_sign": {"agree": 3, "disagree": 0}, "on_each_pair's_order": {"agree": 3, "disagree": 0}, "mean_difference": -1.13, "mean_absolute_difference_as_percent_of_the_mean_size": 0.9, "mean_absolute_difference_in_changes_between_members_as_percent_of_their_mean_size": 8.2}, "LDA against r²SCAN+rVV10": {"on_each_member's_sign": {"agree": 3, "disagree": 0}, "on_each_pair's_order": {"agree": 3, "disagree": 0}, "mean_difference": 0.5, "mean_absolute_difference_as_percent_of_the_mean_size": 1.2, "mean_absolute_difference_in_changes_between_members_as_percent_of_their_mean_size": 19.5}}}]}